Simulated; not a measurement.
{"step": "AlH2(Me-amd)* → AlH(Me-amd)* + H*", "abbreviations": {"Me-amd": "N,N'-dimethylacetamidinate, C4H9N2"}, "face": "Al₃Sc(111)", "about": "Part of a network of reactions for the thermal atomic layer deposition of Al3Sc on itself. The slab was cut from the crystal at rev-vdW-DF2's lattice (a = 4.094 Å), and is 7.3 Å thick, with its lowest 50% of atoms held and Al and Sc outermost. In rev-vdW-DF2 it had the lowest surface energy of 9 endings of 5 low-index faces that aren't polar, each in its smallest cell, at chemical potentials midway between those of the film's equilibria with its two neighbouring solids. In rev-vdW-DF2's tests of this slab with Cl, CO and an adatom, a finer k-mesh than the energies' moved an energy of adsorption by up to 0.03 eV (2.3%), a wider cell (where the site was the same) by 0.04 eV (2.8%), and more held layers by 0.11 eV (7.6%), where the percentages are of those energies' mean size.", "method": "Plane-wave PAW DFT in our DFT code. rev-vdW-DF2 made the structures and vibrations, from starts that learned potentials proposed, and r²SCAN+rVV10, optB88-vdW and RPBE are single points on those structures. optB88-vdW is close kin to rev-vdW-DF2, so their agreement shows little, and RPBE has no dispersion, so it binds large fragments too weakly. A star marks what is adsorbed. Each fragment is alone in its cell on a clean face, where a film that grows is crowded and rough. Energies are electronic, with no zero-point energy unless they say so. The slab is Al48Sc16, with its lowest 32 atoms held, in a cell of 1.16 nm² by 27.5 Å, with a dipole correction. Its k-mesh is 2×2 shifted for structures and 3×3 shifted for energies, which are extrapolated from a Gaussian smearing of 0.2 eV. Each energy had a search for lower electronic states. rev-vdW-DF2's also tested for a magnet, and the other methods have spin only where it found one. Wavenumbers are with the slab held still, so by the reduced mass the stretch of a bond to one of its atoms is too low, by up to about half where that atom is much the lighter. Reactants and products are each at their lowest found, and apart, from runs that aren't among those timed here. Free molecules and solids were relaxed in rev-vdW-DF2 too, in cells and meshes of their own, and each method has one cutoff for them and the slab. Atoms count as bonded within 1.22 times the sum of their covalent radii plus 0.1 Å, and hollows of different stacking aren't told apart.", "search": "The learned potential PET-MAD began 18 scans and 40 guesses with the bonds half made, and refined the lowest, which it also tried at 24 other places. Another learned potential climbed from 32 copies of the lowest tops. DFT tried 2 of the lowest paths, and a lower one may exist. Moves between sites and conformers are taken to be faster than the step. One calculator jumped between all these structures, which is the likely cause of any warning on its trajectory's energy.", "known_errors": ["Against 15 barriers of small molecules on Ru, Rh, Ir and NiAl, derived from measurements (three are those of functionals that match molecular beams, one of them RPBE), the mean absolute error was 0.41 eV (46% of the mean size) in rev-vdW-DF2, 0.50 (55%) in r²SCAN+rVV10, 0.35 (39%) in optB88-vdW and 0.16 (18%) in RPBE. On average rev-vdW-DF2 put the 7 from the gas 0.56 eV (77%) too low, the 5 splittings on the surface 0.29 eV (31%) too low and the 3 recombinations 0.28 eV (22%) too high. In rev-vdW-DF2, 29 differences between them of over 0.2 eV (0.87 on average) were 58% off, and 86% had the right sign. So rev-vdW-DF2 missed our pass mark (0.2 eV and 25%, with differences under 50% off and 85% right in sign). RPBE met it. Trends between faces are barely tested. No measured case had a halogen, a precursor or a large ligand, or was on Mo or a silicide.", "In all 26 whole reactions that were checked against tabulated enthalpies (of metal halides, carbonyls and RuO₄), all four methods put the way from the gaseous precursor to the film too far uphill, by a mean 1.6 to 1.9 eV a molecule (47% to 57% of the mean size). Their spread doesn't show this error, and how it's shared among the steps is unknown.", "A random 162 steps were searched again on PET-MAD alone, about three times as hard and from another seed. In rev-vdW-DF2 its top was over 0.1 eV lower (about 14% of a typical barrier) in 24, and that much higher in 11. Only 10 of the lower ones were converged saddles that lead to the products, and those were at most 0.5 eV lower.", "As a test of the program alone, VASP made r²SCAN+rVV10 single points on the same structures for 1099 steps of smaller fragments without spin. Its barriers differed from our DFT code's by a mean 0.004 eV (0.6% of their mean size), and by at most 0.03."], "outcome": "On the lowest proposed path DFT found no saddle, and its start relaxed straight to the products. The top is no stationary point: DFT relaxed it with its reacting coordinates held where PET-MAD's path was highest, and with springs on any other bond within the adsorbate that was about to part. Its distances from the slab were held too, as a first relaxation slid away from that point or was otherwise unsound.", "top_above_the_reactants_eV": {"rev-vdW-DF2": 0.02, "r²SCAN+rVV10": -0.07, "optB88-vdW": 0.05, "RPBE": -0.96, "range": "1.01 eV, 367% of their mean size (0.12 eV without RPBE)"}, "top_above_the_free_molecule_eV": {"rev-vdW-DF2": -1.45, "r²SCAN+rVV10": -1.63, "optB88-vdW": -1.44, "RPBE": -0.61, "range": "1.02 eV, 80% of their mean size (0.19 eV without RPBE)", "signs": "agree"}, "reaction_energy_eV": {"rev-vdW-DF2": -0.71, "r²SCAN+rVV10": -0.81, "optB88-vdW": -0.68, "RPBE": -1.62, "range": "0.94 eV, 98% of their mean size (0.13 eV without RPBE)", "signs": "agree"}, "rates": {"about": "By transition-state theory, at kT/h over the highest in free energy of the top and the two sides, with no tunnelling, diffusion or count of equivalent paths. Where two fragments meet, a constant is per site, and is to be multiplied by both coverages. The adsorbate's atoms vibrate harmonically on a rigid slab, with imaginary modes and those under 50 cm⁻¹ raised to that, which understates the entropy of what is loosely bound.", "°C": [200, 300, 400], "forward": "In every method its free energy only falls, so it's at the theory's ceiling of kT/h, about 1e13 per s.", "backward": {"rev-vdW-DF2_zero_point_change_to_the_top_eV": 0.0, "rev-vdW-DF2_prefactor_over_the_top_at_300_°C_per_s": "1.1e+12", "log10_rate_constant_per_s": {"rev-vdW-DF2": [2.9, 4.2, 5.1], "r²SCAN+rVV10": [1.8, 3.3, 4.4], "optB88-vdW": [3.2, 4.5, 5.4], "RPBE": [-6.8, -3.8, -1.7], "range": [10.0, 8.3, 7.1], "range_without_RPBE": [1.4, 1.2, 1.0]}}, "from_the_gas": {"about": "Of an ideal gas that is trapped at every collision, and then either leaves or takes this step, on 15 sites a nm².", "collisions_per_site_and_s_at_10_Pa": [7600.0, 6900.0, 6300.0], "log10_chance_per_collision": {"rev-vdW-DF2": [0.0, 0.0, 0.0], "r²SCAN+rVV10": [0.0, 0.0, 0.0], "optB88-vdW": [0.0, 0.0, 0.0], "RPBE": [-11.6, -10.8, -10.2], "range": [11.6, 10.8, 10.2], "range_without_RPBE": [0.0, 0.0, 0.0]}}}, "in_rev-vdW-DF2": {"apart": {"AlH2(Me-amd)*": "Al to 2 Al and 1 Sc; C to 1 Sc; H to 1 Sc (×2); N to 1 Al and 1 Sc; C to 1 Al; N to 1 Al", "AlH(Me-amd)*": "Al to 2 Al and 1 Sc; H to 1 Sc", "H*": "H to 2 Al and 1 Sc"}, "along_the_path": {"top": {"eV_against_the_top_on_the_structures_mesh": 0.0, "parting_Al1–H18_Å": 1.85, "bonded": "Al to 2 Al and 1 Sc; H to 1 Sc; H to 1 Al"}, "after": {"eV_against_the_top_on_the_structures_mesh": -0.66, "parting_Al1–H18_Å": 3.04, "bonded": "Al to 2 Al and 1 Sc; H to 1 Sc; H to 2 Al and 1 Sc"}}, "at_the_top": {"bonds_to_the_slab_Å": {"Al1–Al(s)": [2.64, 2.92], "Al1–Sc(s)": [2.87], "H17–Sc(s)": [2.04], "H18–Al(s)": [1.72]}, "own_bonds_Å": {"Al1–N6": 1.94, "C2–N6": 1.45, "Al1–C7": 2.36, "N6–C7": 1.34, "C7–C8": 1.49, "Al1–N12": 1.94, "C7–N12": 1.33, "N12–C13": 1.44, "Al1–H17": 1.68, "Al1–H18": 1.85}, "bader_charge_e": -0.55, "bader_charges_e": {"Al1": 1.98, "C2": 0.35, "N6": -1.37, "C7": 0.98, "C8": 0.02, "N12": -1.34, "C13": 0.38}, "work_function_eV": {"clean": 4.43, "with_it": 3.2}, "d_band_centre_of_the_bonded_atoms_when_clean_eV": 1.95, "largest_move_of_a_slab_atom_Å": 0.1, "wavenumbers_cm-1": "29 38 57 82 94 97 104 112 131 158 196 246 259 288 316 382 457 479 559 574 586 791 802 936 1013 1060 1077 1085 1104 1121 1139 1250 1349 1371 1385 1396 1422 1423 1430 1441 1449 1451 1463 1494 1527 2873 2899 2923 2944 2950 2957 3007 3013 3053", "structure_Å": "Al1 0.00 0.00 2.14; C2 -2.94 0.76 3.24; H3 -3.65 -0.08 3.09; H4 -3.21 1.28 4.18; H5 -3.09 1.48 2.42; N6 -1.57 0.32 3.23; C7 -0.98 -0.29 4.27; C8 -1.66 -0.57 5.57; H9 -1.93 0.38 6.06; H10 -1.04 -1.15 6.25; H11 -2.60 -1.11 5.39; N12 0.28 -0.63 3.96; C13 1.18 -1.34 4.84; H14 1.39 -0.77 5.76; H15 2.13 -1.48 4.32; H16 0.80 -2.33 5.12; H17 1.30 1.03 1.88; H18 -0.22 -1.76 1.63; Sc(s) 1.36 1.06 -0.15; Al(s) -1.53 1.03 -0.12; Al(s) -0.08 -1.46 -0.06"}}, "notes": ["Another path has a saddle in rev-vdW-DF2, at +0.15 eV from this top.", "In RPBE the reactant lies above the free molecule at this structure, so that method's rates here mean little.", "No barrier was sought between the gas and its adsorbed state.", "In r²SCAN+rVV10, RPBE the top lies below the reactants or the products, so the barrier is only the rise to the higher of those."], "run_times": ["a search for a fragment's poses with the learned potential PET-MAD (82 atoms): 1,131 s on 16 vCPUs (AMD EPYC).", "a search for a step's saddles with the learned potential PET-MAD (82 atoms): 1,452 s on 16 vCPUs (AMD EPYC).", "rev-vdW-DF2 search for a saddle and its ends in our DFT code, with the learned potential PET-MAD choosing the steps, 3 runs (82 atoms): 117 to 1,160 s each on 16 vCPUs (AMD EPYC, Intel Xeon).", "rev-vdW-DF2 relaxation of a slab in our DFT code (64 atoms): 17 s on 16 vCPUs (AMD EPYC).", "rev-vdW-DF2 single point on a slab in our DFT code, with a search for lower electronic states, 3 runs (64 to 82 atoms): 16 to 400 s each on 16 vCPUs (AMD EPYC, Intel Xeon).", "r²SCAN+rVV10 single point on a slab in our DFT code, with a search for lower electronic states, 2 runs (64 to 82 atoms): 87 to 255 s each on 16 vCPUs (AMD EPYC, Intel Xeon).", "optB88-vdW single point on a slab in our DFT code, with a search for lower electronic states, 2 runs (64 to 82 atoms): 23 to 54 s each on 16 vCPUs (AMD EPYC, Intel Xeon).", "RPBE single point on a slab in our DFT code, with a search for lower electronic states, 2 runs (64 to 82 atoms): 19 to 28 s each on 16 vCPUs (AMD EPYC).", "searches for saddles and their ends with a learned potential, and not DFT (82 atoms): 25 s on one shared H100.", "rev-vdW-DF2 relaxation of a held top in our DFT code, with the learned potential PET-MAD choosing the steps (82 atoms): 60 s on 16 vCPUs (AMD EPYC).", "rev-vdW-DF2 force constants of an adsorbate by finite differences in our DFT code, 3 runs (82 atoms): 326 to 502 s each on 16 vCPUs (AMD EPYC, Intel Xeon)."]}